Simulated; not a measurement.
{"series": "Ni on Mo's site in different crystals", "what_changes": "the host, in order of its band gap", "about": "These values are gathered from the members' own records, and the series may have further members that aren't given here. A pair of members is compared in the methods that have both. The methods disagree on it if two put it in opposite orders, each by more than any stated margin, and it's otherwise too close to tell if one is within that margin. Signs are counted likewise. A percentage is null where the mean size is within the margin. Agreement between methods doesn't show that they're right.", "quantities": [{"quantity": "the donor level, at which it stops being positive, in eV below the conduction-band bottom", "methods_and_checks": ["Each member is one guest atom in a supercell at one k-point, corrected for the cell's size, and usually by a larger cell in r²SCAN, which in narrow gaps has four. With VASP its structures were searched for in PBEsol and relaxed in r²SCAN, with rVV10 where that is named. The hybrids HSE06 and DD-RSH-CAM, in our DFT code, start mainly from those and from each other's, and r²SCAN's levels are set against HSE06's band edges, so the three aren't independent. Spin–orbit coupling is left out. Where an element has several sites, members may be on different ones. A value that isn't settled is left out, and the members' own records have further doubts. On 104 measured levels r²SCAN was 14% of the gap off on average, which passed our mark. It missed on 3d metals on a site and in Ge. On 105 measured levels HSE06 was 13% of the gap off on average, which passed our mark. It missed on 3d metals on a site, on interstitials and in Ge. On 98 measured levels DD-RSH-CAM was 16% of the gap off on average, which passed our mark. It missed on 3d metals on a site, on interstitials, in Ge, on single acceptors, on interstitial hydrogen and on 3d metals. The tests of the method as it's run here weren't blind: the calculation, and our rules for which values count, were refined after results on those cases had been seen, though nothing was fitted to them. In earlier blind tests against measurement, all three passed our mark on hydrogen and missed it on single donors, and r²SCAN passed it on 3d metals and missed it on single acceptors. A level in the gap is never negative, so the tally of signs says nothing here."], "members": [{"member": "MoTe2 (P6_3/mmc)", "note": "It isn't settled in HSE06 and DD-RSH-CAM. At a charge of +2 the larger supercell gave no usable energy for its lowest state.", "r²SCAN+rVV10": 0.71}, {"member": "MoSe2 (P6_3/mmc)", "note": "None was found in DD-RSH-CAM.", "r²SCAN+rVV10": 1.14, "HSE06": 1.23}, {"member": "MoS2 (P6_3/mmc)", "note": "None was found in HSE06 and DD-RSH-CAM.", "r²SCAN+rVV10": 1.37}, {"member": "MoS2 (R3m)", "note": "None was found in HSE06 and DD-RSH-CAM.", "r²SCAN+rVV10": 1.36}]}, {"quantity": "the acceptor level, at which it turns negative, in eV above the valence-band top", "methods_and_checks": ["Each member is one guest atom in a supercell at one k-point, corrected for the cell's size, and usually by a larger cell in r²SCAN, which in narrow gaps has four. With VASP its structures were searched for in PBEsol and relaxed in r²SCAN, with rVV10 where that is named. The hybrids HSE06 and DD-RSH-CAM, in our DFT code, start mainly from those and from each other's, and r²SCAN's levels are set against HSE06's band edges, so the three aren't independent. Spin–orbit coupling is left out. Where an element has several sites, members may be on different ones. A value that isn't settled is left out, and the members' own records have further doubts. On 104 measured levels r²SCAN was 14% of the gap off on average, which passed our mark. It missed on 3d metals on a site and in Ge. On 105 measured levels HSE06 was 13% of the gap off on average, which passed our mark. It missed on 3d metals on a site, on interstitials and in Ge. On 98 measured levels DD-RSH-CAM was 16% of the gap off on average, which passed our mark. It missed on 3d metals on a site, on interstitials, in Ge, on single acceptors, on interstitial hydrogen and on 3d metals. The tests of the method as it's run here weren't blind: the calculation, and our rules for which values count, were refined after results on those cases had been seen, though nothing was fitted to them. In earlier blind tests against measurement, all three passed our mark on hydrogen and missed it on single donors, and r²SCAN passed it on 3d metals and missed it on single acceptors. A level in the gap is never negative, so the tally of signs says nothing here."], "members": [{"member": "MoTe2 (P6_3/mmc)", "note": "It isn't settled in HSE06 and DD-RSH-CAM. At a charge of +2 the larger supercell gave no usable energy for its lowest state.", "r²SCAN+rVV10": 0.71}, {"member": "MoSe2 (P6_3/mmc)", "r²SCAN+rVV10": 0.57, "HSE06": 0.5, "DD-RSH-CAM": 0.43}, {"member": "MoS2 (P6_3/mmc)", "r²SCAN+rVV10": 0.57, "HSE06": 0.4, "DD-RSH-CAM": 0.29}, {"member": "MoS2 (R3m)", "r²SCAN+rVV10": 0.54, "HSE06": 0.25, "DD-RSH-CAM": 0.14}], "agreement": {"margin": 0.05, "all methods": {"on_each_member's_sign": {"agree": 3, "disagree": 0}, "on_each_pair's_order": {"agree": 0, "disagree": 0, "too_close_to_tell": 3}}, "HSE06 against r²SCAN+rVV10": {"on_each_member's_sign": {"agree": 3, "disagree": 0}, "on_each_pair's_order": {"agree": 0, "disagree": 0, "too_close_to_tell": 3}, "mean_difference": -0.177, "mean_absolute_difference_as_percent_of_the_mean_size": 31.5, "mean_absolute_difference_in_changes_between_members_as_percent_of_their_mean_size": null}, "DD-RSH-CAM against r²SCAN+rVV10": {"on_each_member's_sign": {"agree": 3, "disagree": 0}, "on_each_pair's_order": {"agree": 0, "disagree": 0, "too_close_to_tell": 3}, "mean_difference": -0.273, "mean_absolute_difference_as_percent_of_the_mean_size": 48.8, "mean_absolute_difference_in_changes_between_members_as_percent_of_their_mean_size": null}}}, {"quantity": "formation energy from the elements at 0 K, with the Fermi level in mid-gap, in eV", "methods_and_checks": ["The guest comes from its element at 0 K, and any atom that it replaces returns to its own, so no compound limits their chemical potentials. The Fermi level is in the middle of HSE06's gap, and each method has its own lowest charge there. The elements have r²SCAN's structures and magnetic orders in each method, but for weak moments and moves worth under 0.05 eV, and any change that r²SCAN found in a larger supercell is added in each. Unless it's noted otherwise, the r²SCAN and rev-vdW-DF2 values are VASP's, shifted by our DFT code's difference from it on single points in r²SCAN. The HSE06 value comes from the same code and supercells as its levels, with no dispersion forces. The rev-vdW-DF2 value comes from single points in VASP on r²SCAN's structures and spins, at each charge within 0.5 eV of the lowest in r²SCAN. HSE06's and rev-vdW-DF2's formation energies haven't been checked against measurements."], "members": [{"member": "MoTe2 (P6_3/mmc)", "note": "At a charge of +2 the larger supercell gave no usable energy for its lowest state.", "r²SCAN+rVV10": 2.27, "rev-vdW-DF2": 2.18}, {"member": "MoSe2 (P6_3/mmc)", "note": "HSE06's value rests on elemental Mo and Ni, and a hybrid is poorly suited to a magnetic metal.", "r²SCAN+rVV10": 3.76, "HSE06": 3.74, "rev-vdW-DF2": 3.62}, {"member": "MoS2 (P6_3/mmc)", "note": "HSE06's value rests on elemental Mo and Ni, and a hybrid is poorly suited to a magnetic metal.", "r²SCAN+rVV10": 4.54, "HSE06": 4.63, "rev-vdW-DF2": 4.41}, {"member": "MoS2 (R3m)", "note": "HSE06's value rests on elemental Mo and Ni, and a hybrid is poorly suited to a magnetic metal.", "r²SCAN+rVV10": 4.5, "HSE06": 4.47, "rev-vdW-DF2": 4.37}], "agreement": {"margin": 0.1, "all methods": {"on_each_member's_sign": {"agree": 4, "disagree": 0}, "on_each_pair's_order": {"agree": 5, "disagree": 0, "too_close_to_tell": 1}}, "rev-vdW-DF2 against r²SCAN+rVV10": {"on_each_member's_sign": {"agree": 4, "disagree": 0}, "on_each_pair's_order": {"agree": 5, "disagree": 0, "too_close_to_tell": 1}, "mean_difference": -0.122, "mean_absolute_difference_as_percent_of_the_mean_size": 3.3, "mean_absolute_difference_in_changes_between_members_as_percent_of_their_mean_size": 2.0}, "HSE06 against r²SCAN+rVV10": {"on_each_member's_sign": {"agree": 3, "disagree": 0}, "on_each_pair's_order": {"agree": 2, "disagree": 0, "too_close_to_tell": 1}, "mean_difference": 0.0133, "mean_absolute_difference_as_percent_of_the_mean_size": 1.1, "mean_absolute_difference_in_changes_between_members_as_percent_of_their_mean_size": 15.4}}}]}